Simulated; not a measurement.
{"formula": "NaOsO3", "space_group": "Pnma", "property": "the elastic constants, and the bulk, shear and Young's moduli", "method": {"name": "small strains, starting from the crystal as relaxed in r²SCAN+D3", "program": "our DFT code", "run_in": "r²SCAN+D3", "as_run": ["Our DFT code strained the relaxed crystal, in r²SCAN+D3."], "in_general": "The cell is strained slightly along each independent direction, its atoms are relaxed, and the elastic constants are read from the stresses, in the ground state's own method and magnetic order. The moduli are Hill's means for a dense polycrystal at 0 K. They say how a perfect crystal gives at first, and nothing of when it yields or breaks. Our DFT code, VASP or ABINIT gives the forces and stresses, and our own scripts fit the constants to them. Outside our DFT code they also relax the atoms, and they correct VASP's stress for its cutoff."}, "notes": ["Our DFT code strained the relaxed crystal, in r²SCAN+D3."], "structure": {"cell": {"a": 5.362, "b": 7.539, "c": 5.294}, "sites": [["Na", "4c", 0.0407, 0.25, 0.4904], ["Os", "4a", 0, 0, 0], ["O", "4c", 0.4862, 0.25, 0.5834], ["O", "8d", 0.2076, 0.5423, 0.7058]], "relaxed_in": "r²SCAN+D3", "starting_structure": "a calculated one from the Materials Project"}, "values": {"bulk_modulus_in_GPa": 171, "shear_modulus_in_GPa": 100, "Young's_modulus_in_GPa": 251}, "notes_on_the_results": {"notes": ["Elastic constants in GPa (atoms relaxed under strains of about 1%, x along a and y in the plane of a and b): C₁₁ = 306, C₁₂ = 75.7, C₁₃ = 155, C₂₂ = 386, C₂₃ = 57.8, C₃₃ = 271, C₄₄ = 73.1, C₅₅ = 159, C₆₆ = 80.3.", "A polycrystal, by Hill's mean: bulk modulus 171 GPa, shear modulus 100 GPa, Young's modulus 251 GPa, Poisson's ratio 0.25."]}, "run_times": {"this_calculation": ["Our DFT code, r²SCAN+D3 relaxation in a fixed cell for the elastic constants, 7 runs (20 atoms, 240 k-points, spin-polarised): from 29 s (3 steps) to 80 s (4 steps) on 16 vCPUs, summing to 5.7 min.", "Our DFT code, r²SCAN+D3 single point for the elastic constants (20 atoms, 240 k-points, spin-polarised): 15 s on 16 vCPUs (AMD EPYC).", "Together these used 95 vCPU-minutes."]}}